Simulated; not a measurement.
{"formula": "Ba2SrCr2O8", "space_group": "P1", "property": "lattice thermal conductivity", "of": {"temperature_K": 300}, "method": {"name": "harmonic phonons by finite displacements in r²SCAN+U", "program": "Our DFT code for the forces and phonopy 4.13 for the interpolation, with our own scripts for the force constants and sums", "known_error": "In our tests of r²SCAN, 11 of 136 crystals with a measured structure had an imaginary mode, and in 7 crystals whose lowest mode was at 20i to 73i cm⁻¹, VASP's lay within 9 cm⁻¹ of it."}, "notes": ["Wavevectors q are in the reciprocal axes of the conventional cell.", "The remaining notes are on the crystal's structure and ground state.", "r²SCAN+U can choose the wrong magnetic order, or give one to a crystal that really has none.", "With a U, an order of the d orbitals can distort a crystal far more than it really does."], "caution": "Some of these results are doubtful; see the notes after them.", "values": {"conductivity_W_per_m_K": null}, "structure": {"cell": {"a": 5.683, "b": 5.692, "c": 7.711, "alpha": 68.42, "beta": 68.71, "gamma": 60.28}, "sites": [["Ba", "1a", 0, 0, 0], ["Ba", "1a", 0.2246, 0.197, 0.3861], ["Sr", "1a", 0.409, 0.4112, 0.7709], ["Cr", "1a", 0.6116, 0.6117, 0.164], ["Cr", "1a", 0.7955, 0.7971, 0.6108], ["O", "1a", 0.4494, 0.9774, 0.6959], ["O", "1a", 0.4743, 0.4846, 0.0744], ["O", "1a", 0.4918, 0.9637, 0.076], ["O", "1a", 0.5023, 0.5382, 0.4042], ["O", "1a", 0.8427, 0.8922, 0.3717], ["O", "1a", 0.8859, 0.4478, 0.6887], ["O", "1a", 0.9622, 0.4737, 0.0801], ["O", "1a", 0.9832, 0.8762, 0.6916]], "relaxed_in": "r²SCAN+U (U = 1 eV on Cr)", "starting_structure": "a calculated one, made by putting other elements into a structure from the Materials Project or the Crystallography Open Database and relaxing it with the learned potential PET-OMat"}, "ground_state": {"method": "r²SCAN+U", "program": "our DFT code", "energy_above_hull_meV_per_atom": 7, "magnetic_order": "ferromagnetic"}, "notes_on_the_results": {"notes": ["No conductivity was calculated, since the Boltzmann equation needs every phonon to be real.", "There are imaginary modes at 1 of the 8 wavevectors that were calculated. The lowest calculated mode is 24i cm⁻¹ at q = (1/2, 1/2, 0). It has 36% of its kinetic energy on O, 29% on Ba and 25% on Sr. O moves furthest. So the crystal would probably distort at 0 K, unless zero-point motion prevents it. Heat can make such a structure stable, which harmonic phonons can't show.", "Its d or f orbitals are ordered, and how its modes split depends on which of their states the search found.", "The remaining notes are on the crystal's structure and ground state.", "The crystal's relaxation began in space group R3m with 13 atoms in the primitive cell, and didn't keep that symmetry.", "In our tests on oxides of tetravalent or pentavalent Cr, so narrow a gap in r²SCAN with a U was typically a quarter of HSE06's. So it may be several times too narrow, though the only one that we could set against measurement was too wide."]}, "run_times": {"this_property": ["Our DFT code, r²SCAN+U single point, 352 runs (spin-polarised): from 41 s (13 atoms, 384 k-points) to 6.6 min (26 atoms, 192 k-points) on 16 vCPUs, summing to 13 h.", "Our DFT code, PBEsol+U single point, 4 runs (13 atoms, spin-polarised): from 10 s (32 k-points, light settings) to 26 s (48 k-points) on 4 vCPUs (AMD EPYC), summing to 78 s.", "Our DFT code, PBEsol+U single point, 2 runs (13 atoms, spin-polarised): 32 s (245 k-points) and 33 s (256 k-points) on 16 vCPUs (AMD EPYC).", "Our DFT code, PBEsol+U search for the lowest filling of the orbitals, 2 runs (13 atoms, 18 k-points, spin-polarised, light settings): 10 s to 4.8 min each on 4 vCPUs (AMD EPYC).", "Our DFT code, PBEsol+U relaxation (13 atoms, 100 k-points, spin-polarised, 8 steps): 40 s on 16 vCPUs (AMD EPYC).", "Our DFT code, PBEsol+U single point with band energies, 2 runs (13 atoms, 245 k-points, spin-polarised): 32 s (bands at 52 k-points) and 48 s (bands at 383 k-points) on 16 vCPUs (AMD EPYC).", "Our DFT code, PBEsol+U DFPT permittivity and Born charges with their ground state (13 atoms, 245 k-points, further k-points of its own for the field's response, spin-polarised): 4.0 min on 16 vCPUs (AMD EPYC).", "phonopy, phonon spectrum and thermal properties from given force constants (13 atoms): 17 s on 4 vCPUs (Intel Xeon).", "phonopy, phonon density of states from given force constants (13 atoms): 8 s on 4 vCPUs (Intel Xeon).", "Together these used 217 vCPU-hours."]}}